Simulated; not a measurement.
{"formula": "HfZrO4", "space_group": "P2_1", "property": "core-level shift in X-ray photoemission", "of": {"line": "Zr 3d", "reference": "zirconium, in space group 194"}, "method": {"name": "r²SCAN without spin–orbit coupling, with a core electron taken out of one atom in a supercell of 48 atoms, and the valence electrons relaxed (ΔSCF). Our own script subtracts the reference crystal's result", "program": "VASP 6.6.1, with our DFT code and pydefect 0.10.1 for a charged supercell's images", "known_error": "In our tests on 16 lines of oxides with a gap, 11 shifts were 0.4 to 1.5 eV above the measured ones, by 1.1 on average, and the others, which were Ti's and those of the narrow-gap Bi₂O₂Se, were up to 0.8 below them."}, "notes": ["The hole leaves the supercell charged. The screening part includes a correction of +0.52 eV for its periodic images, with the electrons' permittivity of 4.8 to 5.0 that our DFT code gives in r²SCAN.", "Counted from the valence band's top, as the known error's measurements of such crystals are too, a shift tells as much of that top as of the atom's charge. Counted from the Fermi level, as most spectra are, the line would lie higher by up to that top's real distance from the conduction band. The top is r²SCAN's, whose error differs between kinds of state, so a small shift between two crystals with unlike tops may be the functional's.", "A positive shift is a higher binding energy than the reference's. The initial-state part is from the level's depth in the ground state, and the screening part is positive where the hole is screened less well than in the reference. Satellites, vibrations and surfaces are left out.", "The level's depth is from the crystal's own cell, and the screening part from two runs of the supercell with the same settings, with the hole and without. There the hole's atom is a species of its own, and the others may have softer PAW files.", "The reference was calculated at its measured structure.", "The remaining notes are on the crystal's structure and ground state.", "The gap in r²SCAN is typically 20 to 30% too narrow, by our tests."], "values": {"binding_energy_from_the_valence_band_top_eV": 179.74, "binding_energy_shift_eV": 0.94, "initial_state_part_eV": -1.17, "screening_part_eV": 2.11, "counted_from": "the valence band's top", "reference_counted_from": "the Fermi level"}, "structure": {"cell": {"a": 5.051, "b": 5.078, "c": 5.267, "beta": 90.03}, "sites": [["Hf", "2a", 0.2324, 0, 0.032], ["Zr", "2a", 0.2341, 0.5011, 0.4687], ["O", "2a", 0.0367, 0.2498, 0.7327], ["O", "2a", 0.0386, 0.7501, 0.7709], ["O", "2a", 0.428, 0.1387, 0.3662], ["O", "2a", 0.4338, 0.6433, 0.133]], "relaxed_in": "r²SCAN", "starting_structure": "an ordered model of a disordered alloy, made by putting other elements into a structure from the Materials Project or the Crystallography Open Database and relaxing it with the learned potential PET-OMat"}, "ground_state": {"method": "r²SCAN", "program": "our DFT code", "energy_above_hull_meV_per_atom": 19, "magnetic_order": "none"}, "run_times": {"this_property": ["Our DFT code, r²SCAN DFPT permittivity and Born charges with their ground state (12 atoms, 90 k-points, 90-point k-mesh for the density and further k-points of its own for the field's response): 8 s on 16 vCPUs (AMD EPYC).", "pydefect, image-charge correction: 2 s on 4 vCPUs (AMD EPYC).", "Its runs, timed or not, include those on its reference."]}}